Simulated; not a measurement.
{"formula": "ThGeO4", "space_group": "I4_1/a", "property": "Bader charges", "method": {"name": "r²SCAN, with Bader's analysis of the density", "program": "our DFT code", "known_error": "In our tests on over 100 crystals, our DFT code's and VASP's mean charges of an element differed by 0.01 e in the median, and by about 0.3 e at most, in perchlorates, where our DFT code's match a calculation with all the electrons."}, "notes": ["A Bader charge is not an oxidation state: in a salt it's usually smaller, and in an alloy it also counts how the atoms share the space.", "Our own script averages the atoms' charges, and gives any maximum of the density on a bond between two like atoms of a non-metal or metalloid to those atoms.", "The values leave out spin–orbit coupling.", "The remaining notes are on the crystal's structure and ground state.", "The gap in r²SCAN is typically 20 to 30% too narrow, by our tests."], "values": {"mean_charges_e": {"Th": 2.88, "Ge": 2.49, "O": -1.34}, "mean_basin_volumes_Å3": {"Th": 16.8, "Ge": 7.3, "O": 13.1}}, "structure": {"origin_choice": 2, "cell": {"a": 5.152, "c": 11.546}, "sites": [["Th", "4a", 0, 0.25, 0.125], ["Ge", "4b", 0, 0.25, 0.625], ["O", "16f", 0.1486, 0.0044, 0.2962]], "relaxed_in": "r²SCAN", "starting_structure": "a calculated one from the Materials Project"}, "ground_state": {"method": "r²SCAN", "program": "our DFT code", "energy_above_hull_meV_per_atom": 0, "magnetic_order": "none"}, "run_times": {"this_property": ["Our DFT code, r²SCAN single point with Bader charges (12 atoms, 245 k-points): 15 s on 4 vCPUs (AMD EPYC)."]}}